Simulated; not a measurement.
{"formula": "ErNiO3", "space_group": "P2_1/c", "property": "effective masses", "method": {"name": "r²SCAN+U without spin–orbit coupling or phonons, as the bare bands' conductivity masses, averaged over each edge's carriers at 300 K", "program": "Our DFT code and BoltzTraP2 26.3.1", "known_error": "We have no test on magnets, whose masses depend strongly on the functional and the U."}, "notes": ["A carrier's mass is the harmonic mean over directions.", "The distance to the next band is the least at one k-point, among the states within 0.1 eV of the edge.", "A density-of-states mass is that of one band with both spins which would hold as many carriers.", "Real 4f levels, which are left out, can lie within the gap, and then take the place of a band edge.", "The moments are held in their order, which a real crystal may have lost at 300 K. Another order, even of nearly the same energy, can halve or double a heavy mass.", "These masses can depend strongly on the U, and with the same U two codes differed by a quarter in one of our tests. Real carriers in such a crystal may hop as small polarons, which are left out.", "Coordinates of k are in the reciprocal axes of the conventional cell.", "The remaining notes are on the crystal's structure and ground state.", "The measured crystal that matches it was made under high pressure, and may be only metastable at normal pressure.", "Er is calculated as trivalent, with its 4f electrons held in the core, so their moment and levels are left out. Its PAW file is pslibrary's, regenerated with an added f projector that was set by agreement with VASP.", "In our tests on oxides of divalent Mn or Ni, the gap in r²SCAN with a U was mostly too narrow, by up to 1.8 eV.", "r²SCAN+U can choose the wrong magnetic order, or give one to a crystal that really has none."], "caution": "Some of these results are doubtful; see the notes after them.", "values": {"electron_mass_mₑ": 1.4, "electron_masses_by_direction_mₑ": {"along b": 0.94, "at 15° from [10−1]": 1.5, "at 20° from [101]": 2.2}, "electron_density_of_states_mass_mₑ": 3.2, "effective_density_of_conduction_states_at_300_K_per_cm3": 1.4e+20, "conduction_bottom_at": "near k = (0.34, 0.39, −0.32)", "distance_to_the_next_conduction_band_of_its_spin_eV": 0.0, "distance_to_the_conduction_bottom_of_the_other_spin_eV": 1.31, "hole_mass_mₑ": 0.72, "hole_masses_by_direction_mₑ": {"at 14° from the normal to the ab plane": 0.4, "along b": 0.99, "at 14° from a": 1.6}, "hole_density_of_states_mass_mₑ": 0.87, "effective_density_of_valence_states_at_300_K_per_cm3": 2e+19, "valence_top_at": "zone-boundary point k = (0.5, 0, 0)", "distance_to_the_next_valence_band_of_its_spin_eV": 0.0, "distance_to_the_valence_top_of_the_other_spin_eV": 0.78}, "structure": {"cell": {"a": 5.126, "b": 5.496, "c": 8.959, "beta": 124.74}, "sites": [["Er", "4e", 0.2281, 0.0768, 0.7495], ["Ni", "2a", 0, 0, 0], ["Ni", "2d", 0.5, 0, 0.5], ["O", "4e", 0.1466, 0.1884, 0.4481], ["O", "4e", 0.2611, 0.7039, 0.4449], ["O", "4e", 0.3635, 0.0334, 0.2563]], "relaxed_in": "r²SCAN+U (U = 2.4 eV on Ni)", "starting_structure": "a measured one from the Crystallography Open Database"}, "ground_state": {"method": "r²SCAN+U", "program": "our DFT code", "energy_above_hull_meV_per_atom": 0, "magnetic_order_without_4f_moments": "ferromagnetic"}, "notes_on_the_results": {"notes": ["The gap of these bands, 0.40 eV, is well under HSE06's, 1.16, but HSE06 can overstate the gaps of such compounds, so either may be the nearer.", "The real crystal may be a metal, without these band edges."]}, "run_times": {"this_property": ["Our DFT code, r²SCAN+U single point with band energies, 7 runs (20 atoms, 192 k-points, spin-polarised): from 20 s (bands at 18 k-points) to 67 s (bands at 320 k-points) on 16 vCPUs (AMD EPYC), summing to 4.6 min.", "BoltzTraP2, band interpolation and Boltzmann transport (20 atoms, 8 bands, 591 irreducible k-points): 27 s on 4 vCPUs (AMD EPYC).", "Together these used 75 vCPU-minutes."]}}